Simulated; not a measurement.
{"formula": "SrScO(AsO4)", "space_group": "C2/c", "property": "lattice thermal conductivity", "of": {"temperature_K": 600}, "method": {"name": "the phonons' Boltzmann equation with three-phonon, four-phonon and isotope scattering, and wave-like tunnelling between branches, on forces from r²SCAN", "program": "The DFT code, phono3py 4.13 and FourPhonon 1.3, with our own scripts for the force constants", "known_error": "In our test of r²SCAN near 300 K on 7 crystals with such strongly damped phonons, it was typically a factor of 1.4 from the measured value, and mostly too low."}, "notes": ["The crystal is taken as perfectly ordered, and any mixing of its elements on one kind of site, as in a solid solution, would usually lower the conductivity, and greatly if their masses differ widely.", "The conductivity is a mean over directions, for the perfect lattice as it is at 0 K, whether or not that survives to this temperature.", "The force constants were fitted to the forces in 86 randomly displaced supercells, with Born charges found by perturbation theory with r²SCAN.", "The strongest bonds set the cubic forces' share, which says little of a loosely held atom.", "The carriers' medians are weighted by the heat that each mode carries, and that of the free path needn't be the product of the other two. These medians follow whichever modes still carry the heat, so more scattering can raise them.", "Branches are counted from the lowest at each wavevector.", "The phonons' mesh has 490 wavevectors, and a listed mode's share of the heat is that of all its equivalent wavevectors together. The modes nearest Γ also stand for the longer waves that the mesh misses, so their shares, and those of the lowest frequencies, depend on the mesh. The four-phonon rates are sampled at random, so the lifetime and share of a mode that is scattered mostly that way can be far off.", "Tunnelling between branches is in the conductivity, and is left out of the shares of the heat and of the medians.", "An element's sites are numbered in the order in which the structure lists them.", "Wavevectors q are in the reciprocal axes of the conventional cell. After ≡ comes the shortest equivalent one.", "The remaining notes are on the crystal's structure and ground state.", "The gap in r²SCAN is typically 20 to 30% too narrow, by our tests."], "caution": "Some of these results are doubtful; see the notes after them.", "values": {"conductivity_W_per_m_K": 1.7, "conductivity_by_axis_W_per_m_K": {"a": 1.8, "b": 1.5, "c": 1.7}, "principal_conductivities_W_per_m_K": [1.5, 1.7, 1.9], "isotopically_pure_conductivity_W_per_m_K": 1.7, "conductivity_in_100_nm_grains_W_per_m_K": 1.6, "conductivity_by_axis_within_one_100_nm_grain_W_per_m_K": {"a": 1.6, "b": 1.5, "c": 1.7}, "frequency_below_which_heat_is_carried_in_100_nm_grains_cm-1": {"50%": 100, "90%": 604}, "percent_of_heat_by_the_lowest_three_branches_in_100_nm_grains": 43, "lattice_thermal_diffusivity_mm2_per_s": 0.61, "isochoric_heat_capacity_MJ_per_m3_K": 2.77, "heat_carriers": {"median_free_path_nm": 2.1, "median_speed_km_per_s": 3.0, "median_lifetime_ps": 0.83, "percent_of_heat_capacity_that_carries_half_the_heat": 2.1}, "frequency_below_which_heat_is_carried_cm-1": {"50%": 90, "90%": 593}, "percent_of_heat_by_frequency_cm-1": {"0 to 100": 54, "100 to 200": 18, "200 to 300": 6, "300 to 400": 3, "400 to 500": 3, "500 to 600": 7, "600 to 700": 8, "over 700": 2}, "percent_of_heat_by_branch": {"1": 15, "2": 22, "3": 11, "4": 5, "5": 5, "6": 4, "7 to 48": 39}, "modes_that_carry_the_most_heat": [{"branch": 2, "at": "q = (0, 0, 1/7)", "equivalent_wavevectors": 2, "frequency_cm-1": 25, "speed_km_per_s": 4.6, "lifetime_ps": 14, "percent_of_heat": 3.9}, {"branch": 2, "at": "q = (1/7, 0, 0)", "equivalent_wavevectors": 2, "frequency_cm-1": 25, "speed_km_per_s": 3.4, "lifetime_ps": 19, "percent_of_heat": 3.0}, {"branch": 2, "at": "q = (0, 1/5, 0)", "equivalent_wavevectors": 2, "frequency_cm-1": 25, "speed_km_per_s": 3.4, "lifetime_ps": 16, "percent_of_heat": 2.6}, {"branch": 1, "at": "q = (1/7, 0, 0)", "equivalent_wavevectors": 2, "frequency_cm-1": 21, "speed_km_per_s": 2.6, "lifetime_ps": 23, "percent_of_heat": 2.1}, {"branch": 2, "at": "q = (1/7, 1/5, 0)", "equivalent_wavevectors": 4, "frequency_cm-1": 43, "speed_km_per_s": 4.0, "lifetime_ps": 4.4, "percent_of_heat": 1.7}, {"branch": 3, "at": "q = (0, 1/5, 0)", "equivalent_wavevectors": 2, "frequency_cm-1": 52, "speed_km_per_s": 7.2, "lifetime_ps": 2.1, "percent_of_heat": 1.5}, {"branch": 1, "at": "q = (1/7, 1/5, −1/7)", "equivalent_wavevectors": 4, "frequency_cm-1": 37, "speed_km_per_s": 3.3, "lifetime_ps": 5.3, "percent_of_heat": 1.3}, {"branch": 1, "at": "q = (0, 0, 1/7)", "equivalent_wavevectors": 2, "frequency_cm-1": 18, "speed_km_per_s": 3.4, "lifetime_ps": 8.7, "percent_of_heat": 1.3}], "heat_capacity_weighted_anharmonic_linewidth_percent_of_frequency": 7.1, "cubic_forces_at_classical_thermal_displacements_percent_of_harmonic": 23, "four_phonon_percent_of_heat_carrying_phonons_scattering": 23, "tunnelling_percent_of_conductivity": 37}, "structure": {"cell": {"a": 6.966, "b": 9.352, "c": 7.308, "beta": 112.55}, "sites": [["Sr", "4e", 0, 0.3272, 0.25], ["Sc", "4a", 0, 0, 0], ["As", "4e", 0, 0.6804, 0.25], ["O", "4e", 0, 0.0761, 0.25], ["O", "8f", 0.1046, 0.2159, 0.6214], ["O", "8f", 0.1743, 0.4285, 0.9176]], "relaxed_in": "r²SCAN", "starting_structure": "a calculated one from the Alexandria database"}, "ground_state": {"method": "r²SCAN", "program": "dft", "energy_above_hull_meV_per_atom": 30, "magnetic_order": "none"}, "notes_on_the_results": {"notes": ["The direction of the lowest principal value lies along b.", "The conductivity would be 24% higher without four-phonon scattering, and 1% lower in the relaxation-time approximation.", "Our own correction for the longest sound waves, which phono3py's mesh samples poorly, gives 7% of the conductivity.", "The grains' walls are taken to scatter every phonon. The conductivity in grains includes 0.64 W/(m K) of tunnelling, which was calculated again with the walls' scattering added to the modes' widths. The values by axis within one grain include tunnelling.", "Tunnelling isn't calculated again for the mean values without four-phonon scattering and with one isotope of each element, but is held at 0.64 W/(m K).", "By the fitted force constants, the lowest optical mode at Γ is 61 cm⁻¹, with 87% of its kinetic energy on Sr and 10% on O; and the lowest mode of the waves that double the cell, at the zone-boundary point q = (1, 0, 0) ≡ (0, 1, 0), is 25 cm⁻¹, with 52% of its kinetic energy on Sr and 38% on O (16% on O1 and 11% on O3). Under 40 cm⁻¹ the fit can be off by tens of cm⁻¹, and can hide a weak instability. A mode can be low because its atoms are heavy, so these shares needn't show which atom is held most loosely.", "At 600 K its phonons are strongly damped. Heat then also shifts their frequencies, which is left out, and can change the value by a third or more.", "A separate calculation of its harmonic spectrum, by frozen waves, found no imaginary mode at its own wavevectors."]}, "run_times": {"this_property": ["Drawing of randomly displaced supercells: 3 s on 4 vCPUs (Intel Xeon).", "r²SCAN single point, 68 runs: from 6 s (48 atoms, 9 k-points) to 23 s (80 atoms, 9 k-points) on 16 vCPUs (AMD EPYC), summing to 14 min.", "r²SCAN single point, 22 runs: from 16 s (48 atoms, 4 k-points) to 26 s (48 atoms, 2×2×2 k-mesh) on 4 vCPUs (AMD EPYC), summing to 7.7 min.", "r²SCAN DFPT permittivity and Born charges with their ground state (16 atoms, 45 k-points, further k-points of its own for the field's response): 16 s on 16 vCPUs (AMD EPYC).", "phono3py and FourPhonon, phonon Boltzmann transport with three-phonon scattering and randomly sampled four-phonon processes, after a fit of force constants to given forces (16 atoms, 490 three-phonon q-points): 9.3 min on 16 vCPUs (AMD EPYC).", "Together these used 6.8 vCPU-hours."]}}